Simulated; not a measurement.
{"formula": "CdBeO2", "space_group": "I-42d", "property": "electric field gradients and quadrupole couplings", "method": {"name": "r²SCAN", "program": "dft", "known_error": "In our tests on 74 crystals, 83 quadrupole couplings of various elements lay typically 10% from the measured ones, and within 25% four times in five, though small ones can be far off."}, "notes": ["The gradients are for atoms at rest. Vzz is the tensor's principal value of largest size. A coupling is the size of eQVzz/h, for the isotope's tabulated quadrupole moment Q (Stone, IAEA, INDC(NDS)-0833, 2021).", "The remaining notes are on the crystal's structure and ground state.", "The gap of an oxide of Zn, Cd, In or tetravalent Sn in r²SCAN is often half the real one."], "caution": "Some of these results are doubtful; see the notes after them.", "values": {"sites": {"Cd": {"Vzz_1e21_V_per_m2": 12.6, "asymmetry": 0.0}, "Be": {"Vzz_1e21_V_per_m2": 0.0}, "O": {"Vzz_1e21_V_per_m2": -1.76, "asymmetry": 0.98, "isotope": "17O", "quadrupole_coupling_size_MHz": 1.09, "highest_NQR_line_MHz": 0.289}}}, "structure": {"cell": {"a": 4.648, "c": 7.667}, "sites": [["Cd", "4a", 0, 0, 0], ["Be", "4b", 0, 0, 0.5], ["O", "8d", 0.3496, 0.25, 0.125]], "relaxed_in": "r²SCAN", "starting_structure": "a calculated one from the Alexandria database"}, "ground_state": {"method": "r²SCAN", "program": "dft", "energy_above_hull_meV_per_atom": 108, "magnetic_order": "none"}, "notes_on_the_results": {"notes": ["By Löwdin's projections, O's p orbital along the axis of Vzz holds 1.70 electrons, and the two across it 1.71 each on average. These counts move charge from anions to cations, so they compare only between sites with like neighbours, and to about 0.03 electron. In our tests an imbalance of under 0.2 electron followed the gradient poorly.", "At Be, Vzz is under 0.005 in size, and is counted as zero.", "Where the asymmetry is near 1, Vzz's sign and axis say little."]}, "run_times": {"this_property": ["r²SCAN single point with electric field gradients (8 atoms, 432 k-points): 6 s on 4 vCPUs (AMD EPYC).", "r²SCAN single point (8 atoms, 432 k-points): 6 s on 4 vCPUs (AMD EPYC).", "Together these used 48 vCPU-seconds."]}}